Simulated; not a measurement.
{"formula": "Pr10C4Br15", "space_group": "P-1", "property": "Bader charges", "method": {"name": "r²SCAN+rVV10, with Bader's analysis of the density", "program": "our DFT code", "known_error": "In our tests on ten compounds of lanthanides with 4f in the core, our DFT code's charge on the lanthanide was 0.03 to 0.08 e higher than VASP's, and no other element's differed by more."}, "notes": ["Sites are numbered by element in the order of the structure's list, and are given only where an element's atoms differ by 0.05 e or more.", "A Bader charge is not an oxidation state: in a salt it's usually smaller, and in an alloy it also counts how the atoms share the space.", "Our own script averages the atoms' charges, and gives any maximum of the density on a bond between two like atoms of a non-metal or metalloid to those atoms.", "Electrons between the atoms, as in an electride, count as an atom's unless the density has a maximum there.", "The remaining notes are on the crystal's structure and ground state.", "Pr is calculated as trivalent, with its 4f electrons held in the core, so their moment and levels are left out. Its PAW file is pslibrary's, regenerated with an added f projector that was set by agreement with VASP."], "values": {"mean_charges_e": {"Pr": 1.7, "C": -1.43, "Br": -0.75}, "charges_of_unlike_sites_e": {"Pr1": 1.7, "Pr2": 1.82, "Pr3": 1.64, "Pr4": 1.64, "Pr5": 1.71}, "mean_basin_volumes_Å3": {"Pr": 21.4, "C": 15.5, "Br": 38.3}}, "structure": {"cell": {"a": 9.145, "b": 10.116, "c": 11.035, "alpha": 70.28, "beta": 66.16, "gamma": 70.89}, "sites": [["Pr", "2i", 0.1637, 0.7457, 0.1695], ["Pr", "2i", 0.2502, 0.9614, 0.3581], ["Pr", "2i", 0.3279, 0.0713, 0.9533], ["Pr", "2i", 0.4193, 0.3232, 0.1151], ["Pr", "2i", 0.4739, 0.3989, 0.7326], ["C", "2i", 0.3788, 0.8592, 0.1715], ["C", "2i", 0.4558, 0.7952, 0.0608], ["Br", "1a", 0, 0, 0], ["Br", "2i", 0.0525, 0.1332, 0.5857], ["Br", "2i", 0.1071, 0.2324, 0.1842], ["Br", "2i", 0.1635, 0.3373, 0.7757], ["Br", "2i", 0.236, 0.4701, 0.3635], ["Br", "2i", 0.2614, 0.5942, 0.9367], ["Br", "2i", 0.3649, 0.6875, 0.5366], ["Br", "2i", 0.4455, 0.9435, 0.6996]], "relaxed_in": "r²SCAN+rVV10", "starting_structure": "a calculated one from the Materials Project"}, "ground_state": {"method": "r²SCAN+rVV10", "program": "our DFT code", "energy_above_hull_meV_per_atom": 0, "magnetic_order_without_4f_moments": "none"}, "run_times": {"this_property": ["Our DFT code, r²SCAN+rVV10 single point with Bader charges (29 atoms, 120 k-points): 92 s on 16 vCPUs (AMD EPYC)."]}}